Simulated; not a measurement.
{"formula": "Ba3Al2As4", "space_group": "C2/c", "property": "band gap under pressure", "method": {"name": "r²SCAN+rVV10, from cells of slightly less and more volume with the shape and atoms relaxed, at 0 K", "program": "dft", "known_error": "In our tests of r²SCAN on nine mostly stiff crystals without moments, the gap's dE/d ln V was on average 1.0 eV from the measured one and its dE/dP 7 meV per GPa, though a soft crystal's error per GPa can be many times that."}, "notes": ["The remaining notes are on the crystal's structure and ground state.", "The gap in r²SCAN+rVV10 is typically 20 to 30% too narrow, by our tests."], "caution": "The crystal's structure or ground state is in some doubt; see the notes after the results.", "values": {"gap_slope_with_pressure_meV_per_GPa": -43.6, "gap_slope_with_log_volume_eV": 1.94, "least_direct_gap_slope_with_log_volume_eV": 1.94, "hydrostatic_bulk_modulus_GPa": 44.3}, "structure": {"cell": {"a": 13.924, "b": 10.75, "c": 7.174, "beta": 94.4}, "sites": [["Ba", "4e", 0, 0.1002, 0.25], ["Ba", "8f", 0.1282, 0.3713, 0.5705], ["Al", "8f", 0.2057, 0.1231, 0.9334], ["As", "8f", 0.1196, 0.3164, 0.0289], ["As", "8f", 0.1665, 0.0735, 0.5972]], "relaxed_in": "r²SCAN+rVV10", "starting_structure": "a calculated one from the Alexandria database"}, "ground_state": {"method": "r²SCAN+rVV10", "program": "dft", "energy_above_hull_meV_per_atom": 10, "band_gap_eV": 1.3, "magnetic_order": "none"}, "notes_on_the_results": {"notes": ["With 2% less and more volume (steps of 0.02 in ln V), and the shape and atoms relaxed, the pressure changes by +0.93 and −0.84 GPa, which is a bulk modulus of 44.3 GPa. Each 1% of volume changes a by 0.27%, b by 0.26% and c by 0.47%, and the angles too.", "The r²SCAN+rVV10 gap changes by −39 meV when squeezed and by +38 meV when stretched, so dE/d ln V is 1.94 eV and dE/dP is −43.6 meV per GPa.", "The gap stays direct, so the least direct gap has nearly the same slope.", "The remaining notes are on the crystal's structure and ground state.", "The crystal lies 10 meV per atom above another structure of this formula, one from the Materials Project in space group Pnma."]}, "run_times": {"this_property": ["r²SCAN+rVV10 relaxation in a fixed cell, 9 runs (18 atoms, 80 k-points): from 7 s (1 step) to 49 s (4 steps) on 16 vCPUs, summing to 4.1 min.", "r²SCAN+rVV10 single point with band energies, 3 runs (18 atoms, 24 k-points): from 5 s (bands at 24 k-points) to 15 s (bands at 35 k-points) on 16 vCPUs, summing to 28 s.", "Together these used 73 vCPU-minutes."]}}